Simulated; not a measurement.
{"capacitor": "A film of polar (Pca2₁) ZrO₂ (001), 8 cation planes thick, at the polar bulk's lattice, between NiO₂-ended LaNiO₃(001) electrodes", "model": "It's a periodic stack at 0 K, which starts as one domain with abrupt, coherent interfaces, though the search may move their outermost anions. One slab of the electrode joins the film's top to the next image's bottom, which shorts the capacitor. The cell's area is 26.7 Å², each plane has 2 of the film's cations, and the electrodes are strained onto it. Unless a change is named, the film starts stoichiometric, with each face ending in half of a plane of O, one for each outermost cation. Polarisation is counted from the cubic fluorite's, with every O kept between its two planes of cations.", "method": "Plane-wave PAW DFT in VASP 6.6.1 at 520 eV, with 6 irreducible k-points, Gaussian smearing of 0.15 eV and no spin. For each face the learned potential PET-MAD proposed structures, from a basin-hopping search of the registry and the outermost atoms' places, at one orientation of the electrode. Where it found several low ones, they were ranked by three DFT steps each, in a film of 6 cation planes whose middle was held as in the bulk. The whole stack's atoms and its third cell vector were then relaxed in r²SCAN+rVV10, with PET-MAD proposing the steps. Every other method is a single point on that structure. A barrier is the distance from the Fermi level to the film's band edge, extrapolated to its outermost cations along the straight line of the electrostatic potential at its middle's atoms, whose slope is the field. In a polar (001) fluorite that line is fitted with a tail from each face, which falls to 31% a plane, so its field is the one that the middle would have without the faces' distortions. r²SCAN+rVV10's edges are those of a crystal that repeats the film's middle, on a Γ-centred mesh and without spin–orbit coupling. Each other method's edges are those, moved by its difference from r²SCAN+rVV10 in the bulk. r²SCAN+rVV10, PBEsol, LDA and RPBE, whose gaps are too small, are each self-consistent in the whole stack. The values with HSE06's edges keep r²SCAN+rVV10's potential and Fermi level in the stack. The polarisation is the Berry phase of the crystal that repeats the middle, and the displacement field adds the electrons' response to the film's field, by PBEsol's optical permittivity. A layer's offset is null where it lacks a fifth or more of the bulk's anions. A contact is a pair within 1.2 times the sum of its covalent radii, and isn't a bond where anions lie between two metals.", "known_errors": "These ideal interfaces miss our marks against measured ones, which are rough, oxidised and full of defects. Our 52 barriers with HSE06's edges are a mean of 0.6 eV (28%) off, counting three that we couldn't calculate as wholly wrong, and their changes between electrodes 0.47 eV (94%), with 71% of signs right. In GaN the Fermi level always came out too near the valence band, by up to 1.2 eV. In our own tests, HSE06 in the whole stack differed from its edges alone by a mean of 0.15 eV, and by up to 0.7 (25%). An electrode twice as thick moved two stacks' barriers by up to 0.07 eV (3%), and Quantum ESPRESSO matched VASP's PBEsol barriers to a mean of 0.01 eV (under 1%). The barriers' changes on switching also miss our mark. Eight are a mean of 0.7 eV (130%) from measured ones, which is worse than guessing no change. SrRuO₃'s screening length on BaTiO₃ is 2.1 and 3.4 times two measured ones. An electrode twice as thick moved two stacks' changes by 0.05 eV (14 and 10%). Faces of nearly the same energy can have very different barriers, and the search can miss a lower one. Between HfO₂, Hf₀.₅Zr₀.₅O₂ and ZrO₂ on one electrode, beyond the usual shift between those films, 30% of the barriers differed by over 0.25 eV (14% of their mean), and the worst by 2.5 eV, which can reverse the change on switching. So such a difference may come from the face that was found, and not from the film or electrode.", "numerical_checks": "The relaxation took 4 DFT points, and left a largest force of 0.022 eV/Å. With the faces' tails fitted, r²SCAN+rVV10's voltage across the film, as the top's barrier less the bottom's, is -0.15 V, where a plain line gives -0.40. A single point with spin ended with moments of up to 1.12 µB, on Ni, and an energy 0.467 eV a cell lower. A finer k-mesh moves PBEsol's barriers by up to 0.004 eV (0.1% of its gap), and the voltage across the film from 0.013 to 0.022 V. Spin moves r²SCAN+rVV10's barriers by up to 0.055 eV (1.3% of its gap), and the voltage across the film from -0.149 to -0.075 V (by 50%).", "doubts": ["The electrode is strained by up to 5.7%.", "Some of these results are doubtful; see the notes after them."], "the_film's_bulk": {"lattice": "stress-free", "atoms_in_its_cell": 12, "that_cell's_r²SCAN+rVV10_edges_A": [5.269, 5.059, 5.081], "angles_deg": [90.0, 90.0, 90.0], "gaps_eV": {"r²SCAN+rVV10": 4.39, "PBEsol": 3.83, "LDA": 3.79, "RPBE": 3.93, "TASK": 5.1, "HSE06": 5.53}, "the_polar_phase's_r²SCAN+rVV10_polarisation_across_the_film_uC_per_cm2": 54.3, "its_PBEsol_optical_permittivity": 5.43}, "the_electrodes": {"crystal": "cubic perovskite LaNiO₃", "face": "NiO₂-ended LaNiO₃(001)", "r²SCAN+rVV10_bulk_a_b_c_A": [3.795, 3.795, 3.795], "principal_strains_to_fit_the_film_percent": [-1.8, -5.7], "atomic_planes": 7, "atoms_in_its_first_plane": {"O": 4, "Ni": 2}}, "on_switching": {"about": "The downward state is the upward one inverted. Each polarity has its own lowest interfaces, so these include any change in their bonding or registry, which a real electrode may not follow. The effective screening length is ε₀ times the barrier's change over the displacement field's, and is negative where that bonding outweighs the imperfect screening."}, "polarised_upwards": {"outcome": "It stays polar, with 95% of the bulk's polarisation across its middle.", "between_the_outermost_cation_planes_A": 17.74, "barriers_at_the_bottom_and_top_eV": {"HSE06's edges on r²SCAN+rVV10's line-up": {"for_electrons": [4.75, 4.6], "for_holes": [0.8, 0.95]}, "PBEsol": {"for_electrons": [3.72, 3.74], "for_holes": [0.13, 0.12]}, "LDA": {"for_electrons": [3.68, 3.72], "for_holes": [0.14, 0.1]}, "RPBE": {"for_electrons": [3.83, 3.81], "for_holes": [0.12, 0.15]}, "PBEsol_on_a_finer_k-mesh": {"for_electrons": [3.72, 3.74], "for_holes": [0.14, 0.12]}, "r²SCAN+rVV10_with_spin": {"for_electrons": [4.33, 4.25], "for_holes": [0.1, 0.17]}}, "r²SCAN+rVV10_in_the_middle": {"upward_polarisation_of_its_structure_at_no_field_uC_per_cm2": 51.3, "upward_displacement_field_uC_per_cm2": 50.9, "strain_across_the_film_percent": -0.1}, "r²SCAN+rVV10_cation_planes_from_the_bottom": {"height_A": [0.0, 2.55, 5.12, 7.66, 10.2, 12.74, 15.27, 17.74], "cations'_offset_above_their_layer's_anions_A": [null, 0.23, 0.27, 0.28, 0.28, 0.29, 0.31, null], "that_offset_in_the_bulk_A": [0.29, 0.29, 0.29, 0.29, 0.29, 0.29, 0.29, 0.29], "states_at_the_Fermi_level_per_eV_and_cation": [0.016, 0.0069, 0.0042, 0.0012, 0.00074, 0.00054, 0.0018, 0.012], "cations'_mean_Bader_charge_e": [2.67, 2.69, 2.68, 2.68, 2.68, 2.69, 2.69, 2.67]}, "r²SCAN+rVV10_interfaces": {"bottom": {"outermost_cations_to_the_electrode's_first_plane_A": 2.57, "that_plane's_buckling_A": 0.99, "outermost_non-metals'_heights_beyond_those_cations_A": {"O": [0.91, 0.91]}, "contacts_from_the_film_to_the_electrode": [{"pair": "O–Ni", "per_nm2": 7.5, "shortest_and_mean_A": [1.77, 1.77]}, {"pair": "Zr–O", "per_nm2": 7.5, "shortest_and_mean_A": [2.33, 2.33]}, {"pair": "Zr–Ni", "per_nm2": 15.0, "shortest_and_mean_A": [3.15, 3.37]}], "Bader_charge_of_the_electrode's_nearer_half_e_per_nm2": -1.16, "outermost_non-metals'_mean_Bader_charges_e": {"O": -1.05}, "search": "PET-MAD relaxed 192 structures, and DFT tried 2. In J/m² over the chosen one they had 0.08, 0.00 in r²SCAN+rVV10, roughly, and -0.02, 0.00 on PET-MAD."}, "top": {"outermost_cations_to_the_electrode's_first_plane_A": 1.84, "that_plane's_buckling_A": 0.67, "outermost_non-metals'_heights_beyond_those_cations_A": {"O": [0.13, 0.13]}, "contacts_from_the_film_to_the_electrode": [{"pair": "O–Ni", "per_nm2": 7.5, "shortest_and_mean_A": [1.86, 1.86]}, {"pair": "Zr–O", "per_nm2": 22.5, "shortest_and_mean_A": [2.29, 2.36]}, {"pair": "Zr–Ni", "per_nm2": 22.5, "shortest_and_mean_A": [2.9, 3.1]}, {"pair": "Zr–La", "per_nm2": 7.5, "shortest_and_mean_A": [4.07, 4.08]}], "Bader_charge_of_the_electrode's_nearer_half_e_per_nm2": -3.82, "outermost_non-metals'_mean_Bader_charges_e": {"O": -1.16}, "search": "Of 192 structures relaxed on PET-MAD, no other was distinct and low enough to try in DFT."}}, "r²SCAN+rVV10_structure": {"formula": "O54Zr16Ni8La6", "cell_A": [[0.0, 5.059, 0.0], [-5.269, 0.0, 0.0], [1.656, -0.001, 34.388]]}}, "notes_on_the_results": {"doubts": ["In this stack, the bottom electrode's plane 1, counted from the film, rearranged, with atoms 0.5 Å (rms) from its crystal's sites.", "In this stack, the top electrode's plane 1, counted from the film, rearranged, with atoms 0.5 Å (rms) from its crystal's sites.", "In this stack, spin moves r²SCAN+rVV10's barriers by up to 0.055 eV (1.3% of its gap), and the voltage across the film from -0.149 to -0.075 V (by 50%).", "In this stack, in r²SCAN+rVV10 a band edge at a face is past the Fermi level, so carriers have spilled into the film. "]}, "run_times": ["r²SCAN+rVV10 relaxation of the film's bulk crystal in VASP (12 atoms): 608 s on 32 vCPUs (AMD EPYC).", "r²SCAN+rVV10, PBEsol, LDA, RPBE, TASK band edges of the film's bulk crystal in VASP (12 atoms): 92 s on 32 vCPUs (AMD EPYC).", "HSE06 band edges of the film's bulk crystal in VASP (12 atoms): 2,387 s on 32 vCPUs (AMD EPYC).", "r²SCAN+rVV10 Berry phases and PBEsol optical permittivity of the film's bulk crystal in VASP (12 atoms): 736 s on 32 vCPUs (AMD EPYC).", "r²SCAN+rVV10 relaxation of an electrode's bulk crystal in VASP (5 atoms): 540 s on 16 vCPUs (AMD EPYC).", "search for an interface's structure with the learned potential PET-MAD, 2 runs (60 atoms): 387 to 465 s each on 32 vCPUs (AMD EPYC, Intel Xeon).", "first relaxation of a capacitor with the learned potential PET-MAD, 3 runs (72 to 84 atoms): 11 to 23 s each on 8 vCPUs (AMD EPYC).", "r²SCAN+rVV10 relaxation of a capacitor in VASP, with steps from PET-MAD, 3 runs (72 to 84 atoms): 1,332 to 1,676 s each on 32 vCPUs (AMD EPYC, Intel Xeon).", "r²SCAN+rVV10 single point of a capacitor in VASP, with Bader charges by critic2 (84 atoms): 572 s on 32 vCPUs (AMD EPYC).", "PBEsol, LDA, RPBE single points of a capacitor in VASP (84 atoms): 685 s on 32 vCPUs (AMD EPYC).", "PBEsol single point of a capacitor in VASP (84 atoms): 616 s on 32 vCPUs (Intel Xeon).", "r²SCAN+rVV10 single point of a capacitor with spin in VASP (84 atoms): 2,530 s on 32 vCPUs (AMD EPYC).", "single points of a capacitor in VASP, with no result: 1,050 s on 32 vCPUs (Intel Xeon).", "r²SCAN+rVV10 band edges and Berry phase of a crystal that repeats the film's middle in VASP (12 atoms): 140 s on 32 vCPUs (Intel Xeon)."]}